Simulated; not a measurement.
{"molecule": "MoO(acac)", "what": "How (acetylacetonato)oxomolybdenum ionises, takes up an electron and breaks into ions, in the gas", "formula": "C5H7MoO3", "ligands": {"acac": "acetylacetonato"}, "about": "Each species is calculated as one molecule in vacuum, in its lowest form found. Molecules are chosen to fill series, and some have never been made.", "series": ["The ions of Mo(O)X, in the gas", "The ions of MoOₙ(acac), in the gas", "The ions of MoO(acac)ₙ, in the gas", "Ions by the loss of O from Mo(O)X, in the gas", "Ions by the loss of O from MoO(acac)ₙ, in the gas", "Ions by the loss of X from Mo(O)X, in the gas", "Ions by the loss of acac from MoOₙ(acac), in the gas"], "method": {"program": "PySCF 2.15.1, with density fitting. Our own code converges most of its orbitals, by direct minimisation, moves the atoms, and does some of its sums in a faster order.", "structures": "Relaxed in ωB97X-D3(BJ) and def2-TZVP (def2-SVP on C and H past 12 atoms), with core potentials beyond Kr, and with diffuse s and p functions for an anion. Differences of its forces gave the harmonic vibrations. Hirshfeld's charges and spins rest on spherical, spin-restricted Hartree–Fock atoms in their ground configurations, with fractional fillings.", "search": "A neutral's shapes, conformers and spins were searched with the learned potential OrbMol-v2, and then with DFT. Each ion was relaxed in its likely spins, first in def2-SVP, from the neutral's structure, from forms that the potential proposed and, with up to 8 atoms, from stretched and bent ones. It's the lowest form that any start reached, even if its bonds changed. Other isomers weren't searched for, and may lie lower.", "energies": "Differences of single points on those structures, with all electrons and scalar relativity (X2C), in x2c-TZVPPall with diffuse s, p and d functions (on H, x2c-TZVPall with a diffuse s). Each electronic state is the lowest found in ωB97X-D3(BJ), and the other methods start from it. Open shells are unrestricted, and so is a singlet where that was found to lower it. The main method is ωB97M-V, whose VV10 term is added after convergence, and B2GP-PLYP is a double hybrid. Each species has the spin that is lowest in ωB97M-V, unless all three other functionals put another lower. PBE0, and r²SCAN more so, tend to spread a hole or an extra electron too widely, which makes such ions too stable. An anion counts only if it holds its electron, in ωB97M-V and at its own structure, since the energy of one that doesn't depends on the basis.", "shared_terms": "Every method's value includes the same spin–orbit shift, from two-component X2C with Boettger's screening, in a split-valence basis, with 30% exact and 70% non-collinear Slater exchange, whose spin part is scaled where a transition metal's spin would otherwise change. In tests that scaling itself lowered a state by up to 0.14 eV (2% of an ionisation energy), and which states had it isn't recorded. The shift can also miss much of a degenerate level's lowering, which matters most in small radicals of heavy metals. Adiabatic values and thresholds are for 0 K, with the same unscaled zero-point energies. Vertical ones have none. An affinity is positive where the anion lies below the neutral.", "neutrals_whose_search_was_refined_in_PBE0-D3(BJ)_in_dft": ["MoO", "acac"]}, "checks_against_measurements": ["On 24 measured vertical ionisation energies of transition metals' compounds (d⁰ and d¹⁰ halides and oxides, metallocenes and two carbonyls), ωB97M-V is off by a mean of 0.22 eV (2.3%), which passes the limit of 5% that was set beforehand, as do its trends. It had no case like this one, so this counts as unchecked.", "On 23 measured adiabatic ionisation energies of transition metals' compounds (small oxides, carbonyls, Cp compounds and three monofluorides), ωB97M-V is off by a mean of 0.22 eV (2.9%), which passes the limit of 5% that was set beforehand, as do its trends. It had no case like this one, so this counts as unchecked.", "On 36 measured adiabatic electron affinities of transition metals' compounds (mostly oxides and carbonyls, with only two halides), ωB97M-V is off by a mean of 0.20 eV (9.8%), which passes the limit of 12% that was set beforehand, as do its trends. It had no case like this one, so this counts as unchecked.", "On 14 measured vertical detachment energies (two thirds of them of metal halides' closed-shell anions), ωB97M-V is off by a mean of 0.13 eV (2.7%), but that is too few to judge. It gave no value for 1 more. Its mean signed error is -2.0%, and its largest is 0.22 eV. Its differences between related molecules are 17% off, and 5 of the 5 that are clearly not zero have the right sign. The other methods' mean errors are PBE0-D3(BJ) 11.1% on 14, r²SCAN-D4 15.0% on 14, B2GP-PLYP-D3(BJ) 5.4% on 14, CCSD(T) 1.2% on 14.", "On 16 measured thresholds of dissociative ionisation (of halomethanes, three hydrides and three carbonyls), ωB97M-V is off by a mean of 0.25 eV (2.1%), which passes the limit of 3% that was set beforehand, as do its trends. It had no case like this one, so this counts as unchecked.", "Vertical affinities and the other thresholds have no check of their own."], "check_of_the_search": "120 of these molecules, of up to 25 atoms, were drawn at random and calculated again from other starts, with twice the search. Of 63 main-group ones, 59 kept their ionisation energies and adiabatic affinity within 0.05 eV (about 0.5% of an ionisation energy), and in 1 a value changed by over 0.2 eV or only one search found the ion. Of 57 with a transition metal, 54 kept their ionisation energies and adiabatic affinity within 0.05 eV (about 0.5% of an ionisation energy), and in none a value changed by over 0.2 eV or only one search found the ion.", "check_in_a_second_code": "Psi4 1.11 repeated ωB97M-V's single points for 56 small molecules drawn at random, from its own first guess and with no search for the electronic state. Of 99 adiabatic ionisation energies and affinities, 88 agree within 0.02 eV (about 0.2% of an ionisation energy, or 1% of an affinity), and 9 differ by over 0.1 eV. In 8 of those Psi4's total energies are the higher, as they would be if it stopped in a higher state. The median difference is 0.3 meV. ", "doubts": ["Some of these results are doubtful; see the notes after them."], "ionisation": {"vertical_ionisation_energy": {"eV": {"ωB97M-V": 6.55, "PBE0-D3(BJ)": 6.54, "r²SCAN-D4": 6.57, "B2GP-PLYP-D3(BJ)": 6.5}, "agreement": "They agree on its sign, and span 0.07 eV (1% of ωB97M-V's).", "of_which_eV": {"spin–orbit": 0.01}}, "adiabatic_ionisation_energy": {"eV": {"ωB97M-V": 6.46, "PBE0-D3(BJ)": 6.46, "r²SCAN-D4": 6.5, "B2GP-PLYP-D3(BJ)": 6.46}, "agreement": "They agree on its sign, and span 0.04 eV (1% of ωB97M-V's).", "of_which_eV": {"zero-point": 0.0, "spin–orbit": 0.01}}, "the_ion's_relaxation_from_the_neutral's_structure_in_ωB97M-V_eV": -0.08, "the_orbital_that_is_emptied_in_ωB97M-V": {"percent_on": {"Mo 4d": 83, "C 2p": 15}, "rms_radius_Å": 1.6, "without_that_electron_it_is_a": "triplet"}}, "attachment": {"vertical_electron_affinity": {"eV": {"ωB97M-V": 0.8, "PBE0-D3(BJ)": 0.8, "r²SCAN-D4": 0.87, "B2GP-PLYP-D3(BJ)": 0.55}, "agreement": "They agree on its sign, and span 0.32 eV (40% of ωB97M-V's).", "of_which_eV": {"spin–orbit": 0.0}}, "adiabatic_electron_affinity": {"eV": {"ωB97M-V": 0.97, "PBE0-D3(BJ)": 0.98, "r²SCAN-D4": 1.1, "B2GP-PLYP-D3(BJ)": 0.82}, "agreement": "They agree on its sign, and span 0.28 eV (29% of ωB97M-V's).", "of_which_eV": {"zero-point": 0.07, "spin–orbit": 0.0}}, "anion's_vertical_detachment_energy": {"eV": {"ωB97M-V": 1.14, "PBE0-D3(BJ)": 1.02, "r²SCAN-D4": 1.02, "B2GP-PLYP-D3(BJ)": 0.95}, "agreement": "They agree on its sign, and span 0.19 eV (17% of ωB97M-V's).", "of_which_eV": {"spin–orbit": 0.0}}, "the_ion's_relaxation_from_the_neutral's_structure_in_ωB97M-V_eV": -0.11, "the_extra_electron's_orbital_in_the_relaxed_anion_in_ωB97M-V": {"percent_on": {"Mo 4d": 73, "Mo 5s": 23}, "rms_radius_Å": 1.6, "note": "One of the two states is a broken-symmetry singlet, which can make this orbital too local.", "without_that_electron_it_is_a": "doublet"}}, "breaking": {"a_threshold_is": "The least energy that an electron has to bring, for two parts at rest in their lowest forms. An ion can appear later than that, since no barrier or rate of breaking is calculated, and attachment happens only at the molecule's resonances, which aren't calculated either. A negative threshold means that the step gives out energy. To break a bond into neutrals or an ion pair, an electron usually has to excite the molecule first, which can take several eV more than the energy given. Only the breaks that are listed were calculated, and another, such as one within a ligand or the loss of H2 or HX, may need less.", "breaks": [{"parts": [{"species": "Mo(acac)", "name": "(acetylacetonato)molybdenum", "spins": {"Mo(acac)": "sextet", "Mo(acac)⁺": "quintet", "Mo(acac)⁻": "quintet"}, "in_ωB97M-V_eV": {"adiabatic ionisation energy": 5.31, "adiabatic electron affinity": 0.71}}, {"species": "O", "name": "oxygen atom", "spins": {"O": "triplet", "O⁺": "quartet", "O⁻": "doublet"}, "in_ωB97M-V_eV": {"adiabatic ionisation energy": 13.79, "adiabatic electron affinity": 1.47}}], "thresholds": [{"bond dissociation energy at 0 K": "MoO(acac) → Mo(acac) + O", "eV": {"ωB97M-V": 7.13, "PBE0-D3(BJ)": 7.02, "r²SCAN-D4": 7.3, "B2GP-PLYP-D3(BJ)": 7.5}, "agreement": "They agree on its sign, and span 0.48 eV (7% of ωB97M-V's).", "of_which_eV": {"zero-point": -0.1, "spin–orbit": 0.01}}, {"dissociative ionisation": "e⁻ + MoO(acac) → Mo(acac)⁺ + O + 2 e⁻", "eV": {"ωB97M-V": 12.44, "PBE0-D3(BJ)": 12.32, "r²SCAN-D4": 12.66, "B2GP-PLYP-D3(BJ)": 12.74}, "agreement": "They agree on its sign, and span 0.42 eV (3% of ωB97M-V's).", "of_which_eV": {"zero-point": -0.08, "spin–orbit": 0.01}, "dissociation_energy_of_MoO(acac)⁺_into_these_in_ωB97M-V_eV": 5.98}, {"dissociative ionisation": "e⁻ + MoO(acac) → Mo(acac) + O⁺ + 2 e⁻", "eV": {"ωB97M-V": 20.92, "PBE0-D3(BJ)": 20.85, "r²SCAN-D4": 20.99, "B2GP-PLYP-D3(BJ)": 21.15}, "agreement": "They agree on its sign, and span 0.30 eV (1% of ωB97M-V's).", "of_which_eV": {"zero-point": -0.1, "spin–orbit": 0.01}, "dissociation_energy_of_MoO(acac)⁺_into_these_in_ωB97M-V_eV": 14.46}, {"dissociative attachment": "e⁻ + MoO(acac) → Mo(acac)⁻ + O", "eV": {"ωB97M-V": 6.43, "PBE0-D3(BJ)": 6.12, "r²SCAN-D4": 6.35, "B2GP-PLYP-D3(BJ)": 6.77}, "agreement": "They agree on its sign, and span 0.65 eV (10% of ωB97M-V's).", "of_which_eV": {"zero-point": -0.16, "spin–orbit": 0.01}, "dissociation_energy_of_MoO(acac)⁻_into_these_in_ωB97M-V_eV": 7.4}, {"dissociative attachment": "e⁻ + MoO(acac) → Mo(acac) + O⁻", "eV": {"ωB97M-V": 5.66, "PBE0-D3(BJ)": 5.65, "r²SCAN-D4": 5.81, "B2GP-PLYP-D3(BJ)": 6.12}, "agreement": "They agree on its sign, and span 0.47 eV (8% of ωB97M-V's).", "of_which_eV": {"zero-point": -0.1, "spin–orbit": 0.01}, "dissociation_energy_of_MoO(acac)⁻_into_these_in_ωB97M-V_eV": 6.64}, {"ion pair": "e⁻ + MoO(acac) → Mo(acac)⁺ + O⁻ + e⁻", "eV": {"ωB97M-V": 10.97, "PBE0-D3(BJ)": 10.95, "r²SCAN-D4": 11.17, "B2GP-PLYP-D3(BJ)": 11.37}, "agreement": "They agree on its sign, and span 0.42 eV (4% of ωB97M-V's).", "of_which_eV": {"zero-point": -0.08, "spin–orbit": 0.01}}]}, {"parts": [{"species": "MoO", "name": "molybdenum monoxide", "spins": {"MoO": "quintet", "MoO⁺": "quartet", "MoO⁻": "quartet"}, "in_ωB97M-V_eV": {"adiabatic ionisation energy": 7.53, "adiabatic electron affinity": 1.18}}, {"species": "acac", "name": "the neutral radical of the acetylacetonato ligand", "spins": {"acac": "doublet", "acac⁺": "singlet", "acac⁻": "singlet"}, "in_ωB97M-V_eV": {"adiabatic ionisation energy, to acac⁺ (rearranged)": 8.28, "adiabatic electron affinity": 2.71}, "notes": ["acac⁺ has 1 new O–C contact at a bonding distance (1.54 Å).", "In the search's def2-SVP, the lowest form with the neutral's bonds is a triplet 1.3 eV higher, which may not be a minimum."]}], "thresholds": [{"bond dissociation energy at 0 K": "MoO(acac) → MoO + acac", "eV": {"ωB97M-V": 5.1, "PBE0-D3(BJ)": 4.99, "r²SCAN-D4": 5.02, "B2GP-PLYP-D3(BJ)": 5.34}, "agreement": "They agree on its sign, and span 0.35 eV (7% of ωB97M-V's).", "of_which_eV": {"zero-point": -0.12, "spin–orbit": -0.04}}, {"dissociative ionisation": "e⁻ + MoO(acac) → MoO⁺ + acac + 2 e⁻", "eV": {"ωB97M-V": 12.64, "PBE0-D3(BJ)": 12.62, "r²SCAN-D4": 12.7, "B2GP-PLYP-D3(BJ)": 12.73}, "agreement": "They agree on its sign, and span 0.11 eV (1% of ωB97M-V's).", "of_which_eV": {"zero-point": -0.11, "spin–orbit": 0.01}, "dissociation_energy_of_MoO(acac)⁺_into_these_in_ωB97M-V_eV": 6.17}, {"dissociative ionisation": "e⁻ + MoO(acac) → MoO + acac⁺ (rearranged) + 2 e⁻", "eV": {"ωB97M-V": 13.38, "PBE0-D3(BJ)": 13.36, "r²SCAN-D4": 13.45, "B2GP-PLYP-D3(BJ)": 13.66}, "agreement": "They agree on its sign, and span 0.30 eV (2% of ωB97M-V's).", "of_which_eV": {"zero-point": -0.1, "spin–orbit": -0.04}, "dissociation_energy_of_MoO(acac)⁺_into_these_in_ωB97M-V_eV": 6.92}, {"dissociative attachment": "e⁻ + MoO(acac) → MoO⁻ + acac", "eV": {"ωB97M-V": 3.92, "PBE0-D3(BJ)": 4.07, "r²SCAN-D4": 4.14, "B2GP-PLYP-D3(BJ)": 4.29}, "agreement": "They agree on its sign, and span 0.37 eV (9% of ωB97M-V's).", "of_which_eV": {"zero-point": -0.12, "spin–orbit": -0.03}, "dissociation_energy_of_MoO(acac)⁻_into_these_in_ωB97M-V_eV": 4.89}, {"dissociative attachment": "e⁻ + MoO(acac) → MoO + acac⁻", "eV": {"ωB97M-V": 2.39, "PBE0-D3(BJ)": 2.3, "r²SCAN-D4": 2.32, "B2GP-PLYP-D3(BJ)": 2.53}, "agreement": "They agree on its sign, and span 0.23 eV (10% of ωB97M-V's).", "of_which_eV": {"zero-point": -0.11, "spin–orbit": -0.04}, "dissociation_energy_of_MoO(acac)⁻_into_these_in_ωB97M-V_eV": 3.36}, {"ion pair": "e⁻ + MoO(acac) → MoO⁺ + acac⁻ + e⁻", "eV": {"ωB97M-V": 9.92, "PBE0-D3(BJ)": 9.94, "r²SCAN-D4": 9.99, "B2GP-PLYP-D3(BJ)": 9.92}, "agreement": "They agree on its sign, and span 0.07 eV (1% of ωB97M-V's).", "of_which_eV": {"zero-point": -0.1, "spin–orbit": 0.01}}]}], "notes": ["In ωB97M-V the lowest dissociative ionisation here is e⁻ + MoO(acac) → Mo(acac)⁺ + O + 2 e⁻, at 12.44 eV. Another is lower in B2GP-PLYP-D3(BJ).", "In ωB97M-V the lowest dissociative attachment here is e⁻ + MoO(acac) → MoO + acac⁻, at 2.39 eV. It's the lowest in the other methods too."]}, "structures": [{"species": "MoO(acac)", "spin": "doublet", "⟨S²⟩_in_ωB97M-V": 0.76, "spins_relaxed": ["doublet", "quartet"], "electronic_energies_of_other_low_spins_over_this_one_eV": {"quartet": {"ωB97M-V": 0.12, "PBE0-D3(BJ)": 0.09, "r²SCAN-D4": 0.08, "B2GP-PLYP-D3(BJ)": 0.17}}, "starts_relaxed": {"by the learned potential": 50, "by DFT": 2}, "in_ωB97X-D3(BJ)": {"parts": [{"part": "Mo", "count": 1, "Hirshfeld_charge_e": 0.62, "Hirshfeld_spin": 1.03}, {"part": "O", "count": 1, "distances_Å": {"Mo–O": 1.659}, "Hirshfeld_charge_e": -0.4, "Hirshfeld_spin": -0.02}, {"part": "acac", "count": 1, "distances_Å": {"Mo–O": [1.998, 1.998]}, "Hirshfeld_charge_e": -0.23, "Hirshfeld_spin": -0.01}], "angles_degrees": {"O–Mo–O": [91, 135]}, "zero_point_energy_eV": 3.166, "atoms_Å": "Mo 0.000 0.000 0.000; O 0.267 -1.087 -1.225; C 1.117 3.868 1.543; C 0.405 2.543 1.469; O 0.716 1.810 0.452; C -0.523 2.168 2.455; C -1.254 0.969 2.505; C -2.221 0.701 3.629; O -1.163 0.028 1.625; H 0.899 4.451 0.635; H 2.205 3.697 1.568; H 0.822 4.448 2.426; H -0.694 2.880 3.263; H -1.927 -0.223 4.152; H -2.259 1.528 4.349; H -3.228 0.535 3.214"}}, {"species": "MoO(acac)⁺", "spin": "triplet", "⟨S²⟩_in_ωB97M-V": 2.01, "spins_relaxed": ["singlet", "triplet"], "electronic_energies_of_other_low_spins_over_this_one_eV": {"singlet": {"ωB97M-V": 0.29, "PBE0-D3(BJ)": 0.3, "r²SCAN-D4": 0.18, "B2GP-PLYP-D3(BJ)": 0.26, "note": "This is a mixture of spins (⟨S²⟩ is 0.73 in ωB97M-V), so the pure singlet's gap may differ much."}}, "starts_relaxed": {"by the learned potential": 36, "by DFT": 4}, "in_ωB97X-D3(BJ)": {"parts": [{"part": "Mo", "count": 1, "Hirshfeld_charge_e": 1.07, "Hirshfeld_spin": 1.91}, {"part": "O", "count": 1, "distances_Å": {"Mo–O": 1.634}, "Hirshfeld_charge_e": -0.26, "Hirshfeld_spin": -0.06}, {"part": "acac", "count": 1, "distances_Å": {"Mo–O": [1.964, 1.965]}, "Hirshfeld_charge_e": 0.2, "Hirshfeld_spin": 0.15}], "angles_degrees": {"O–Mo–O": [89, 130]}, "zero_point_energy_eV": 3.166, "atoms_Å": "Mo 0.000 0.000 0.000; O 0.736 -1.256 -0.743; C 1.288 3.747 1.632; C 0.506 2.481 1.561; O 0.689 1.778 0.473; C -0.361 2.080 2.586; C -1.137 0.914 2.592; C -2.043 0.570 3.724; O -1.124 0.049 1.611; H 1.055 4.364 0.749; H 2.362 3.505 1.581; H 1.079 4.313 2.547; H -0.442 2.735 3.453; H -1.730 -0.398 4.149; H -2.038 1.337 4.508; H -3.066 0.436 3.338"}}, {"species": "MoO(acac)⁻", "spin": "singlet", "⟨S²⟩_in_ωB97M-V": 0.64, "spins_relaxed": ["singlet", "triplet", "quintet"], "electronic_energies_of_other_low_spins_over_this_one_eV": {"triplet": {"ωB97M-V": 0.15, "PBE0-D3(BJ)": -0.01, "r²SCAN-D4": 0.01, "B2GP-PLYP-D3(BJ)": 0.12, "note": "This is a mixture of spins (⟨S²⟩ is 2.76 in ωB97M-V), so the pure triplet's gap may differ much."}}, "starts_relaxed": {"by the learned potential": 54, "by DFT": 6}, "in_ωB97X-D3(BJ)": {"parts": [{"part": "Mo", "count": 1, "Hirshfeld_charge_e": 0.35, "Hirshfeld_spin": -0.74}, {"part": "O", "count": 1, "distances_Å": {"Mo–O": 1.688}, "Hirshfeld_charge_e": -0.5, "Hirshfeld_spin": 0.02}, {"part": "acac", "count": 1, "distances_Å": {"Mo–O": [1.95, 1.95]}, "Hirshfeld_charge_e": -0.85, "Hirshfeld_spin": 0.72}], "angles_degrees": {"O–Mo–O": [98, 131]}, "zero_point_energy_eV": 3.098, "atoms_Å": "Mo 0.000 0.000 0.000; O 0.274 -1.109 -1.242; C 1.137 3.827 1.470; C 0.426 2.501 1.394; O 0.772 1.760 0.332; C -0.510 2.098 2.360; C -1.256 0.912 2.443; C -2.227 0.653 3.565; O -1.180 -0.086 1.550; H 0.929 4.437 0.572; H 2.232 3.684 1.514; H 0.828 4.402 2.357; H -0.683 2.816 3.169; H -1.952 -0.263 4.120; H -2.256 1.493 4.278; H -3.249 0.496 3.174"}}], "notes_on_the_results": {"doubts": ["The quartet of MoO(acac) lies too close to its doublet to be sure of its spin.", "In ωB97M-V, MoO(acac)⁻ is a mixture of spins (⟨S²⟩ is 0.64, against 0.00 for a pure singlet), and no energy is corrected for that.", "The methods disagree on the spin of Mo(acac): the quartet is lower in PBE0-D3(BJ) and r²SCAN-D4, by up to 0.12 eV. The relaxed Mo(acac) is taken as the sextet in every method.", "The methods disagree on the spin of Mo(acac)⁻: the septet is lower in ωB97M-V, by up to 0.02 eV. The relaxed Mo(acac)⁻ is taken as the quintet in every method.", "The triplet of Mo(acac)⁻ lies too close to its quintet to be sure of its spin.", "In ωB97M-V, Mo(acac)⁻ is a mixture of spins (⟨S²⟩ is 6.79, against 6.00 for a pure quintet), and no energy is corrected for that.", "The methods disagree on the spin of MoO⁺: the doublet is lower in ωB97M-V, by up to 0.10 eV. The relaxed MoO⁺ is taken as the quartet in every method.", "The methods disagree on the spin of MoO⁻: the sextet is lower in PBE0-D3(BJ) and r²SCAN-D4, by up to 0.23 eV. The relaxed MoO⁻ is taken as the quartet in every method.", "In ωB97M-V, MoO(acac)⁻ at the neutral's structure is a mixture of spins (⟨S²⟩ is 0.61, against 0.00 for a pure singlet), and no energy is corrected for that.", "In the reference determinant of B2GP-PLYP-D3(BJ), MoO(acac) at the anion's structure is a mixture of spins (⟨S²⟩ is 1.36, against 0.75 for a pure doublet), which makes B2GP-PLYP-D3(BJ) less sure."]}, "run_times": ["search over shapes, conformers and spins, with the learned potential OrbMol-v2, 2 runs (15 to 16 atoms): 78 to 80 s each on 4 vCPUs (AMD EPYC).", "ωB97X-D3(BJ) relaxations of a neutral species, with its vibrations, and its single points in four functionals and with spin–orbit coupling, and its ions at that structure, its Hartree–Fock orbitals and its dipole in small fields, in PySCF, 3 runs (14 to 16 atoms): 653 to 3,287 s each on 8 vCPUs (AMD EPYC).", "search over the ions' shapes, conformers and spins, with the learned potential OrbMol-v2, 3 runs (14 to 16 atoms): 83 to 159 s each on 4 vCPUs (AMD EPYC).", "ωB97X-D3(BJ) relaxations of a cation, with its vibrations, and its single points in four functionals and with spin–orbit coupling, in PySCF, 3 runs (14 to 16 atoms): 431 to 1,386 s each on 8 vCPUs (AMD EPYC, Intel Xeon).", "ωB97X-D3(BJ) relaxations of an anion, with its vibrations, and its single points in four functionals and with spin–orbit coupling, in PySCF, 3 runs (14 to 16 atoms): 517 to 2,942 s each on 8 vCPUs (AMD EPYC, Intel Xeon).", "ωB97X-D3(BJ) relaxations of a neutral species, with its vibrations, and its single points in four functionals and with spin–orbit coupling, and its ions at that structure, its Hartree–Fock orbitals and its dipole in small fields, in PySCF, 2 runs (1 to 2 atoms): 36 to 713 s each on 4 vCPUs (AMD EPYC).", "ωB97X-D3(BJ) relaxations of a cation, with its vibrations, and its single points in four functionals and with spin–orbit coupling, in PySCF, 2 runs (1 to 2 atoms): 7 to 166 s each on 4 vCPUs (AMD EPYC).", "ωB97X-D3(BJ) relaxations of an anion, with its vibrations, and its single points in four functionals and with spin–orbit coupling, in PySCF, 2 runs (1 to 2 atoms): 10 to 370 s each on 4 vCPUs (AMD EPYC).", "a repeat of two charges' ωB97M-V single points, for the orbital between them, in PySCF, 2 runs (16 atoms): 342 to 532 s each on 8 vCPUs (AMD EPYC, Intel Xeon)."]}